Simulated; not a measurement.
{"formula": "Ti6CoRh5", "space_group": "Cmmm", "property": "orbital make-up of the electronic states", "method": {"name": "r²SCAN, with Löwdin's projections of the states", "program": "our DFT code", "known_error": "In our tests on 61 crystals, our DFT code and VASP agreed within 0.05 eV on a centre and 1 point on a share nine times in ten, but another choice of orbitals often changes a share by 10 to 60% of itself, and typically moves a centre by 0.1 eV, or by 0.3 for an early metal's d and 0.7 for a metal's p."}, "notes": ["Our DFT code projects the states on free atoms' orbitals, made orthogonal by Löwdin's method, and our own script averages over energy, so counts and shares are approximate.", "A shell's centre is the mean energy of the middle 80% of its filled states, over all its element's atoms, and its marks are the means around their 10% and 90% points. Its count includes its share of the bonds, so a formally empty shell has one too.", "Energies are from the Fermi level, and states are counted down to −12 eV, or −17 for Ti 3d. A shell may have gaps between its marks, so its centre is a mean and needn't be a level. Weight in a distant band can pull a mark far out, and the centre too.", "Densities of states are of both spins, and are converged to about 5%, except beside narrow peaks and in dips. Those at the Fermi level are averaged over about 0.1 eV, so beside a steep edge they take in its tail.", "The rest of the states lies in shells that aren't named, such as most elements' outer s, or in no orbital, as between the atoms. Most metals' empty p shells aren't projected on, so their neighbours' counts and shares take in part of that weight.", "The remaining notes are on the crystal's structure and ground state.", "r²SCAN puts the magnetic metals Cr, Fe and Co too low in energy beside many of their compounds, so one that has been made can seem unstable, most of all where that element is among its competing phases.", "r²SCAN can give a metal moments that are too large, or that the real one lacks, and can choose the wrong order."], "structure": {"cell": {"a": 4.236, "b": 12.732, "c": 6.467}, "sites": [["Ti", "4k", 0, 0, 0.2427], ["Ti", "8n", 0, 0.3353, 0.2474], ["Co", "2b", 0.5, 0, 0], ["Rh", "2c", 0.5, 0, 0.5], ["Rh", "4i", 0, 0.1665, 0], ["Rh", "4j", 0, 0.1671, 0.5]], "relaxed_in": "r²SCAN", "starting_structure": "a calculated one from the Alexandria database"}, "values": {"filled_shells": {"Ti 3d": {"electrons_per_atom": 2.8, "centre_eV": -2.72, "lower_mark_eV": -4.9, "upper_mark_eV": -0.4}, "Co 3d": {"electrons_per_atom": 7.8, "centre_eV": -2.78, "lower_mark_eV": -4.4, "upper_mark_eV": -1.6}, "Rh 4d": {"electrons_per_atom": 8.3, "centre_eV": -3.7, "lower_mark_eV": -5.0, "upper_mark_eV": -2.0}}, "states_at_the_fermi_level_per_eV_per_atom": 1.04, "mean_states_per_eV_per_atom_in_ranges_from_the_fermi_level": {"−1.5 to 0 eV": 0.5, "−0.3 to 0 eV": 0.64, "0 to 0.3 eV": 1.58, "0 to 1.5 eV": 1.69}, "shares_at_the_fermi_level_percent": {"Ti 3d": 62, "Rh 4d": 26, "Co 3d": 2, "the rest": 9}, "states_at_the_fermi_level_per_eV_per_atom_of_its_element": {"Ti 3d": 1.3, "Co 3d": 0.3, "Rh 4d": 0.66}}, "ground_state": {"method": "r²SCAN", "program": "our DFT code", "energy_above_hull_meV_per_atom": 25, "magnetic_order": "antiferromagnetic"}, "notes_on_the_results": {"notes": ["Within 1.5 eV of the Fermi level the density of states, per eV and atom and averaged over about 0.1 eV, is highest (1.89) at +0.90 eV. Within 1.5 eV of the Fermi level it is lowest (0.32) at −1.15 eV."]}, "run_times": {"this_property": ["Our DFT code, r²SCAN single point with density of states (24 atoms, 150 k-points, 1,100-point k-mesh for the density of states, spin-polarised): 3.5 min on 16 vCPUs (AMD EPYC)."]}}